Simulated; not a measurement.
{"formula": "CdP4", "space_group": "P2_1/c", "property": "the band gap in LAK, TASK, mTASK or HLE17, semilocal stand-ins for a hybrid", "method": {"name": "a meta-GGA made for gaps, starting from the crystal as relaxed in r²SCAN", "program": "VASP 6.6.1", "settings": {"functional": "TASK"}, "run_in": "TASK", "in_general": "Each meta-GGA is self-consistent on the ground state's structure and magnetic order, without spin–orbit coupling. Against measured gaps, our mean signed errors for s–p semiconductors and for insulators over 4.5 eV were: TASK +0.1 and −0.5 eV, mTASK +0.4 and +0.5, LAK −0.2 and −2.4, HLE17 −0.3 and −1.7, and r²SCAN −0.6 and −2.5. All were low for oxides with empty d shells, and TASK averaged −0.7 in oxides and fluorides. VASP gives the levels, and our own scripts find the band edges. Any check in GPAW calls Libxc through a wrapper of our own for LAK and HLE17, and makes some of its PAW files afresh."}, "structure": {"cell": {"a": 5.29, "b": 5.176, "c": 7.662, "beta": 99.48}, "sites": [["Cd", "2a", 0, 0, 0], ["P", "4e", 0.2622, 0.2104, 0.7517], ["P", "4e", 0.3995, 0.602, 0.1002]], "relaxed_in": "r²SCAN", "starting_structure": "a measured one from the Crystallography Open Database"}, "values": {"band_gap_in_TASK_in_eV": 0.99, "excess_of_the_least_direct_gap_over_the_band_gap_in_TASK_in_eV": 0.18}, "notes_on_the_results": {"notes": ["Band gap in TASK, by VASP, on the structure that r²SCAN gave: 0.99 eV, indirect, from Γ to a point near k = (0.09, 0, −0.21). At their nearest, the two edges' k-points lie 0.19 Å⁻¹ apart. The least direct gap is 1.17 eV, at a point near k = (0.04, 0, −0.02). Here k is in the reciprocal axes of the conventional cell.", "Band gap in r²SCAN itself, by our DFT code in the ground state: 0.62 eV, indirect, from Γ to a point near k = (0.11, 0, −0.21)."]}, "run_times": {"this_calculation": ["VASP, TASK ground state and band-edge search (10 atoms, 90 k-points): 5.6 min on 16 vCPUs (Intel Xeon)."]}}